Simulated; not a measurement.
{"formula": "KCuZrSe3", "space_group": "Cmcm", "property": "elastic stiffness", "method": {"name": "r²SCAN, from the stresses under strains of about 1% with the atoms relaxed, at 0 K", "program": "dft", "known_error": "In our tests of r²SCAN on semiconductors and insulators without moments, the bulk modulus was typically 6% from the measured one (167 crystals), and the shear modulus 4%, mostly too high (57)."}, "notes": ["The constants are the independent ones, in Voigt's notation, with x along a and y in the plane of a and b.", "The first three moduli are a polycrystal's, as Hill's means of Reuss's and Voigt's bounds, and they give the sound speeds and the Debye temperature. The hydrostatic bulk modulus is a single crystal's, in the limit of zero pressure. The minimum conductivity is Cahill's estimate of what vibrations alone would carry in the same solid fully disordered, at high temperature, and isn't the crystal's.", "An elastically stable crystal can still have unstable vibrations.", "The remaining notes are on the crystal's structure and ground state.", "r²SCAN puts Cu's and Ag's filled d levels too high, so such a compound's gap is typically 0.6 to 1.1 eV too narrow, and can close."], "caution": "Some of these results are doubtful; see the notes after them.", "values": {"bulk_modulus_GPa": 37.0, "shear_modulus_GPa": 22.7, "young_modulus_GPa": 56.5, "poisson_ratio": 0.25, "elastically_stable": true, "elastic_constants_GPa": {"C11": 104, "C12": 17.1, "C13": 15.0, "C22": 42.5, "C23": 15.8, "C33": 124, "C44": 8.5, "C55": 30.0, "C66": 21.3}, "density_g_per_cm3": 4.9, "hydrostatic_bulk_modulus_GPa": 33.3, "bulk_modulus_bounds_GPa": [33.3, 40.6], "shear_modulus_bounds_GPa": [18.6, 26.8], "universal_anisotropy_index": 2.4, "bulk_over_shear_modulus": 1.63, "young_moduli_along_x_y_z_GPa": [96.1, 38.2, 117], "linear_compressibilities_along_x_y_z_per_TPa": [5.74, 19.4, 4.91], "longitudinal_sound_speed_km_per_s": 3.7, "transverse_sound_speed_km_per_s": 2.15, "mean_sound_speed_km_per_s": 2.39, "debye_temperature_K": 245, "minimum_lattice_thermal_conductivity_W_per_m_K": 0.53}, "structure": {"cell": {"a": 3.898, "b": 14.682, "c": 10.206}, "sites": [["K", "4c", 0, 0.2519, 0.25], ["Cu", "4c", 0, 0.5328, 0.25], ["Zr", "4a", 0, 0, 0], ["Se", "4c", 0, 0.9328, 0.25], ["Se", "8f", 0, 0.3765, 0.5541]], "relaxed_in": "r²SCAN", "starting_structure": "a calculated one from the Materials Project"}, "ground_state": {"method": "r²SCAN", "program": "dft", "energy_above_hull_meV_per_atom": 0, "magnetic_order": "none"}, "notes_on_the_results": {"notes": ["The crystal is so anisotropic that its polycrystal's shear modulus, and what follows from that, is only a rough guide."]}, "run_times": {"this_property": ["r²SCAN relaxation in a fixed cell for the elastic constants, 3 runs (12 atoms, 180 k-points): from 23 s (5 steps) to 53 s (4 steps) on 16 vCPUs (AMD EPYC), summing to 1.7 min.", "r²SCAN relaxation in a fixed cell for the elastic constants, 3 runs (12 atoms, 180 k-points): from 4 s (4 steps) to 4 s (5 steps) on one H100 GPU, summing to 13 s.", "r²SCAN relaxation in a fixed cell for the elastic constants (12 atoms, 180 k-points, 2 steps): 46 s on 4 vCPUs (Intel Xeon 6975P-C).", "Together these used 30 vCPU-minutes and 13 s of an H100."]}}